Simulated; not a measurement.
{"formula": "NaZn4As3", "space_group": "R-3m", "property": "relaxed structure and formation energy", "method": {"name": "r²SCAN", "program": "dft", "known_error": "On compounds other than oxides and halides in our tests, it missed measured formation enthalpies by 0.06 eV per atom and volumes by 1.6% on average. Its competing phases and elements may have used any of our builds. Put on one zero, their energies agreed within 0.13 meV per atom in nine of ten, but about one magnetic run in fifty ended in another state."}, "notes": ["The hull is built from a list of measured and predicted phases of these elements, in the same method. Most of those were relaxed by a learned potential and then loosely by DFT, which in a few left the potential's cell as it was.", "A label such as Zn1 counts that element's sites, in the structure's order.", "The formation energy is relative to bcc Na, hcp Zn and black As (not its usual form)."], "caution": "Some of these results are doubtful; see the notes after them.", "values": {"formation_energy_eV_per_atom": -0.357, "energy_above_hull_meV_per_atom": 0, "cohesive_energy_eV_per_atom": 2.3, "band_gap_eV": 0.4, "gap_is_direct": false, "least_direct_gap_eV": 0.46, "density_g_per_cm3": 5.23, "volume_Å3_per_atom": 20.22, "magnetic_order": "none", "dimensions_of_bonding": 3, "is_polar": false, "nearest_neighbours_Å": {"Zn–As": 2.44, "Na–As": 3.09}, "neighbours": {"Na": "6 As at 3.09 Å [NaAs₆ octahedron, angles 84 to 96°]", "Zn1": "4 As (1 at 2.44 and 3 at 2.61 Å) and 3 Zn at 3.07 Å [ZnAs₄ tetrahedron, angles 104 to 114°]", "Zn2": "4 As (3 at 2.44 and 1 at 3.00 Å) and 3 Zn at 3.07 Å [ZnAs₄ tetrahedron, uneven bonds, angles 102 to 116°]", "As1": "8 Zn (6 at 2.61 and 2 at 3.00 Å)", "As2": "4 Zn at 2.44 Å and 3 Na at 3.09 Å"}, "shortest_distances_of_other_pairs_Å": {"Na–Zn": 3.43}, "lowest_mixture_of_other_formulas": [{"formula": "Zn3As2", "space_group": "I4_1/acd", "share_of_atoms": 0.625, "formation_energy_eV_per_atom": -0.221, "structure_is_from": "the Materials Project"}, {"formula": "NaZnAs", "space_group": "P4/nmm", "share_of_atoms": 0.375, "formation_energy_eV_per_atom": -0.541, "structure_is_from": "the Materials Project"}], "energy_above_that_mixture_meV_per_atom": -16}, "measured": ["Measured at 200 K: a = 4.169 Å and c = 32.860 Å (He et al., Inorganic Chemistry, 2011; COD 4326072). The relaxed volume is 1.9% smaller. In the measured cell, the relaxed fractional coordinates put every atom within 0.02 Å of its measured place.", "Measured: volume 20.61 Å³/atom (200 K, diffraction)."], "structure": {"cell": {"a": 4.134, "c": 32.785}, "sites": [["Na", "3a", 0, 0, 0], ["Zn", "6c", 0, 0, 0.1992], ["Zn", "6c", 0, 0, 0.4084], ["As", "3b", 0, 0, 0.5], ["As", "6c", 0, 0, 0.2737]], "relaxed_in": "r²SCAN", "before_relaxation": {"source": "a measured one from the Crystallography Open Database", "space_group": "R-3m", "cell": {"a": 4.169, "c": 32.86}, "sites": [["Na", "3a", 0, 0, 0], ["Zn", "6c", 0, 0, 0.1994], ["Zn", "6c", 0, 0, 0.4079], ["As", "3b", 0, 0, 0.5], ["As", "6c", 0, 0, 0.274]]}}, "notes_on_the_results": {"notes": ["A learned potential took the relaxation's first steps, and DFT finished it. Its relaxation looked for no distortion of lower symmetry, except any that an order of spins or orbitals brings. A separate calculation of its harmonic phonons, in the same method, gave an imaginary mode. That may mean that the crystal would distort at 0 K. These values are for the structure as given.", "With a gap as narrow as this crystal's, r²SCAN can put the wrong valley lowest, as it does in Ge.", "Through its 6 As, Na shares edges with 6 Na and 6 Zn, and corners with 12 Zn. Through its 4 As, Zn1 shares edges with 6 Zn, and corners with 3 Na and 12 Zn (Zn–As–Zn 104 to 180°). Through its 4 As, Zn2 shares edges with 3 Na and 3 Zn, and corners with 3 Na and 10 Zn (Zn–As–Zn 114 to 180°).", "Another structure of this formula, one built by analogy with a form of NaZn₄Sb₃, in space group P6_3/mmc, lies 6 meV per atom above the crystal.", "The relaxed crystal is itself among the listed phases, one from the Materials Project, and the Materials Project or the COD lists a sample in its space group.", "No moments survive from a start with parallel spins.", "The band gap is indirect, from Γ to a point near k = (0.38, 0, 1.03). The least direct gap lies at Γ. Here k is in the reciprocal axes of the conventional cell.", "In r²SCAN, a gap as narrow as this crystal's is often half the real one, or less."]}, "run_times": {"relaxation_and_ground_state": ["r²SCAN single point, 3 runs (8 atoms): from 8 s (100 k-points, spin-polarised) to 9 s (392 k-points) on 4 vCPUs (AMD EPYC), summing to 25 s.", "r²SCAN relaxation (8 atoms, 121 k-points, 5 steps): 9 s on 4 vCPUs (AMD EPYC).", "r²SCAN single point with band energies, 3 runs (8 atoms, 169 k-points): from 6 s (bands at 14 k-points) to 11 s (bands at 88 k-points) on 4 vCPUs (AMD EPYC), summing to 24 s.", "Together these used 3.9 vCPU-minutes."]}}